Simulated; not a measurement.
{"formula": "Rb2CdSiS4", "space_group": "Fddd", "property": "electric field gradients and quadrupole couplings", "method": {"name": "r²SCAN+rVV10", "program": "dft", "known_error": "In our tests on 74 crystals, 83 quadrupole couplings of various elements lay typically 10% from the measured ones, and within 25% four times in five, though small ones can be far off."}, "notes": ["The gradients are for atoms at rest. Vzz is the tensor's principal value of largest size. A coupling is the size of eQVzz/h, for the isotope's tabulated quadrupole moment Q (Stone, IAEA, INDC(NDS)-0833, 2021).", "The remaining notes are on the crystal's structure and ground state.", "The gap in r²SCAN+rVV10 is typically 20 to 30% too narrow, by our tests."], "caution": "Some of these results are doubtful; see the notes after them.", "structure": {"origin_choice": 2, "cell": {"a": 6.073, "b": 13.041, "c": 23.618}, "sites": [["Rb", "16g", 0.125, 0.125, 0.3038], ["Cd", "8a", 0.125, 0.125, 0.125], ["Si", "8b", 0.125, 0.125, 0.625], ["S", "32h", 0.0787, 0.2786, 0.8233]], "relaxed_in": "r²SCAN+rVV10", "starting_structure": "a calculated one from the Alexandria database"}, "values": {"sites": {"Rb": {"Vzz_1e21_V_per_m2": 5.31, "asymmetry": 0.49, "Vzz_axis": "at 86° to its shortest bond (to S)", "isotope": "87Rb", "quadrupole_coupling_size_MHz": 17.1, "highest_NQR_line_MHz": 8.9}, "Cd": {"Vzz_1e21_V_per_m2": -6.6, "asymmetry": 0.33}, "Si": {"Vzz_1e21_V_per_m2": -0.199, "asymmetry": 0.54}, "S": {"Vzz_1e21_V_per_m2": -8.94, "asymmetry": 0.99, "isotope": "33S", "quadrupole_coupling_size_MHz": 15.0, "highest_NQR_line_MHz": 8.65}}}, "ground_state": {"method": "r²SCAN+rVV10", "program": "dft", "energy_above_hull_meV_per_atom": 81, "magnetic_order": "none"}, "notes_on_the_results": {"notes": ["Where the asymmetry is near 1, Vzz's sign and axis say little."]}, "run_times": {"this_property": ["r²SCAN+rVV10 single point with electric field gradients (16 atoms, 96 k-points): 17 s on 16 vCPUs (Intel Xeon)."]}}